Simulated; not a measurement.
{"formula": "PdRhTiSe4", "space_group": "Cm", "property": "relaxed structure and formation energy", "method": {"name": "r²SCAN", "program": "dft", "known_error": "On compounds other than oxides and halides in our tests, it missed measured formation enthalpies by 0.06 eV per atom and volumes by 1.6% on average. Its competing phases and elements may have used one too. Put on one zero, their energies agreed within 0.13 meV per atom in nine of ten, but about one magnetic run in fifty ended in another state."}, "notes": ["A learned potential took the relaxation's first steps, and DFT finished it. No distortion of lower symmetry was looked for, except any that an order of spins or orbitals brings, so the crystal may be unstable against one.", "The hull is built from a list of measured and predicted phases of these elements, in the same method. Most of those were relaxed by a learned potential and then loosely by DFT, which in a few left the potential's cell as it was.", "In our tests the cohesive energies of 22 transition metals missed by 0.4 eV per atom on average, and a compound carries its elements' errors in proportion.", "The states at the Fermi level are averaged over about 0.1 eV.", "A label such as Se1 counts that element's sites, in the structure's order.", "Our list of phases has no other structure of this formula, so none was compared."], "values": {"formation_energy_eV_per_atom": -0.791, "energy_above_hull_meV_per_atom": 10, "cohesive_energy_eV_per_atom": 4.27, "band_gap_eV": 0.0, "states_at_fermi_level_per_eV_per_atom": 0.52, "unenhanced_sommerfeld_coefficient_mJ_per_K2_per_mol_of_atoms": 1.23, "density_g_per_cm3": 7.02, "volume_Å3_per_atom": 19.37, "magnetic_order": "none", "dimensions_of_bonding": 3, "is_polar": true, "nearest_neighbours_Å": {"Ti–Se": 2.44, "Rh–Se": 2.51, "Pd–Se": 2.53}, "neighbours": {"Pd": "6 Se at 2.53 to 2.71 Å and 1 Ti at 3.04 Å [PdSe₆ octahedron, angles 84 to 95°]", "Rh": "6 Se at 2.51 to 2.56 Å and 2 Ti at 3.09 Å [RhSe₆ octahedron, angles 80 to 102°]", "Ti": "6 Se at 2.44 to 2.77 Å, 1 Pd at 3.04 Å and 2 Rh at 3.09 Å [TiSe₆ octahedron, uneven bonds, angles 75 to 105°]", "Se1": "2 Ti at 2.51 Å, 1 Rh at 2.52 Å and 1 Pd at 2.58 Å", "Se2": "1 Rh at 2.55 Å, 2 Ti at 2.63 Å and 2 Pd at 2.70 Å", "Se3": "2 Rh at 2.56 Å, 2 Pd at 2.71 Å and 1 Ti at 2.77 Å", "Se4": "1 Ti at 2.44 Å, 2 Rh at 2.51 Å and 1 Pd at 2.53 Å"}, "shortest_distances_of_other_pairs_Å": {"Pd–Rh": 3.18, "Pd–Pd": 3.64, "Rh–Rh": 3.64, "Ti–Ti": 3.64}, "lowest_mixture_of_other_formulas": [{"formula": "TiSe2", "space_group": "P-3m1", "share_of_atoms": 0.403, "formation_energy_eV_per_atom": -1.297, "structure_is_from": "the Materials Project"}, {"formula": "Rh2Se3", "space_group": "Pbcn", "share_of_atoms": 0.357, "formation_energy_eV_per_atom": -0.512, "structure_is_from": "the Materials Project"}, {"formula": "Pd17Se15", "space_group": "Pm-3m", "share_of_atoms": 0.189, "formation_energy_eV_per_atom": -0.375, "structure_is_from": "the Materials Project"}, {"formula": "TiPd5", "space_group": "Cmmm", "share_of_atoms": 0.051, "formation_energy_eV_per_atom": -0.491, "structure_is_by_analogy": true}], "energy_above_that_mixture_meV_per_atom": 10}, "structure": {"cell": {"a": 13.457, "b": 3.64, "c": 6.16, "beta": 115.98}, "sites": [["Pd", "2a", 0, 0, 0], ["Rh", "2a", 0.2617, 0, 0.3017], ["Ti", "2a", 0.7513, 0, 0.696], ["Se", "2a", 0.1187, 0, 0.4617], ["Se", "2a", 0.3574, 0, 0.0249], ["Se", "2a", 0.6499, 0, 0.0024], ["Se", "2a", 0.8913, 0, 0.5456]], "relaxed_in": "r²SCAN", "before_relaxation": {"source": "a calculated one from the Open Quantum Materials Database", "space_group": "Cm", "cell": {"a": 13.464, "b": 3.645, "c": 6.185, "beta": 115.86}, "sites": [["Pd", "2a", 0, 0, 0], ["Rh", "2a", 0.2632, 0, 0.3081], ["Ti", "2a", 0.7522, 0, 0.6921], ["Se", "2a", 0.1178, 0, 0.464], ["Se", "2a", 0.3571, 0, 0.0236], ["Se", "2a", 0.6515, 0, 0.0031], ["Se", "2a", 0.8942, 0, 0.5449]]}}, "notes_on_the_results": {"notes": ["Through its 6 Se, Pd shares faces with 1 Rh and 1 Ti, edges with 2 Pd, and corners with 6 Rh and 6 Ti. Through its 6 Se, Rh shares a face with 1 Pd, edges with 2 Rh and 4 Ti, and corners with 6 Pd. Through its 6 Se, Ti shares a face with 1 Pd, edges with 4 Rh and 2 Ti, and corners with 6 Pd.", "The formation energy is relative to fcc Pd (ferromagnetic in r²SCAN, unlike the real metal; the moments lower that metal by about 10 meV per Pd atom), fcc Rh, ω-Ti (lower in r²SCAN than its usual form) and trigonal Se.", "No lower state came from starting with parallel or opposed spins."]}, "run_times": {"relaxation_and_ground_state": ["The learned potential PET-MAD, first guess at the structure, which DFT may not use (7 atoms): 12 s on 4 vCPUs (AMD EPYC).", "r²SCAN single point, 8 runs (7 atoms): from 16 s (270 k-points, light settings) to 46 s (648 k-points) on 4 vCPUs (AMD EPYC), summing to 3.5 min.", "r²SCAN single point, 4 runs (14 atoms, spin-polarised, light settings): from 21 s (120 k-points) to 35 s (144 k-points) on 16 vCPUs (AMD EPYC), summing to 1.8 min.", "r²SCAN relaxation (7 atoms, 288 k-points, 6 steps): 21 s on 16 vCPUs (AMD EPYC).", "r²SCAN single point with band energies (7 atoms, 384 k-points, bands at 414 k-points): 23 s on 16 vCPUs (Intel Xeon).", "Together these used 54 vCPU-minutes."]}}